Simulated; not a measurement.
{"formula": "CuNiInF6", "space_group": "P-31c", "property": "band gap", "method": {"name": "HSE06, without phonons or spin–orbit coupling", "program": "dft", "known_error": "In our tests on 44 magnetic insulators of 3d metals, HSE06 missed the measured gap, mostly an edge of absorption, by 0.7 eV on average, and was usually too wide."}, "notes": ["HSE06 can hold up moments and open a false gap in a compound that is really a metal, as many with one d electron or a mixed valence are.", "HSE06 with spin–orbit coupling isn't set up here for magnets.", "Spin–orbit coupling, which is left out, may change this gap.", "Coordinates of k are in the reciprocal axes of the conventional cell.", "The remaining notes are on the crystal's structure and ground state.", "r²SCAN+U can choose the wrong magnetic order, or give one to a crystal that really has none."], "caution": "The crystal's structure or ground state is in some doubt; see the notes after the results.", "values": {"band_gap_eV": 1.47, "gap_type": "direct", "valence_top_at": "Γ", "conduction_bottom_at": "Γ", "least_direct_gap_eV": 1.47, "band_gap_with_spin_orbit_eV": null, "sizes_of_the_largest_moments_within_atomic_spheres_μB": {"Ni": 1.75}}, "structure": {"cell": {"a": 5.399, "c": 9.032}, "sites": [["Cu", "2b", 0, 0, 0], ["Ni", "2c", "1/3", "2/3", 0.25], ["In", "2d", "2/3", "1/3", 0.25], ["F", "12i", 0.0114, 0.3552, 0.1313]], "relaxed_in": "r²SCAN+U (U = 2.4 eV on Ni)", "starting_structure": "a calculated one from the Alexandria database"}, "ground_state": {"method": "r²SCAN+U", "program": "dft", "energy_above_hull_meV_per_atom": 136, "band_gap_eV": 0.0, "magnetic_order": "antiferromagnetic", "kind_of_order_is_decided_in_this_method": false}, "notes_on_the_results": {"notes": ["The valence bands are as high at a point near k = (0.33, 0.33, 0.29), to within 0.01 eV.", "The structure was relaxed as a metal's, since r²SCAN+U leaves it no gap.", "The remaining notes are on the crystal's structure and ground state.", "The magnetic order is undecided, since the lowest states are too close to rank with confidence.", "The crystal comes out as a metal with its U, which suits insulators: a U favours moments, and an order of charges or orbitals that would open a gap can be missed."]}, "run_times": {"this_property": ["HSE06 single point with band energies, 2 runs (18 atoms, 75 k-points, spin-polarised): 2.0 min (bands at 3 k-points) and 2.5 min (bands at 8 k-points) on 16 vCPUs (AMD EPYC)."]}}